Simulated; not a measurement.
{"formula": "Cs2SnI5Cl", "space_group": "I4mm", "property": "refractive index and optical absorption", "method": {"name": "r²SCAN+rVV10 by independent particles, moved to HSE06's gap, without excitons, local fields, phonons or spin–orbit coupling", "program": "dft", "known_error": "In our tests on 54 crystals with direct gaps over 1.2 eV, it missed the refractive index measured below the gap by 3% on average, while Abbe numbers were about a quarter too high, and absorption near the edge was often only half the measured."}, "notes": ["The onsets share the error of HSE06's gap. In our tests on 31 oxides and halides of Zn, Cd, Ga, In, Ge, Sn or Sb, HSE06's gap was nearly always narrower than the measured one, by 0.55 eV on average."], "caution": "Some of these results are doubtful; see the notes after them.", "structure": {"cell": {"a": 8.158, "c": 11.337}, "sites": [["Cs", "4b", 0, 0.5, 0], ["Sn", "2a", 0, 0, 0.2473], ["I", "2a", 0, 0, 0.5006], ["I", "8c", 0.2484, 0.2484, 0.2487], ["Cl", "2a", 0, 0, 0.0289]], "relaxed_in": "r²SCAN+rVV10", "starting_structure": "a calculated one from the Alexandria database"}, "values": {"refractive_index_at_long_wavelengths": 2.11, "electronic_permittivity": 4.46, "refractive_index_at_589_nm": 2.21, "refractive_index_at_589_nm_by_polarisation": {"across c": 2.25, "along c": 2.13}, "birefringence_at_long_wavelengths": 0.057, "birefringence_at_589_nm": 0.12, "abbe_number": null, "onset_of_direct_absorption_at_1_per_μm_eV": 1.41, "onset_above_band_gap_eV": 0.41, "onset_of_direct_absorption_at_10_per_μm_eV": 2.45, "direct_absorption_at_589_nm_per_μm": 6.2, "efficiency_of_an_ideal_solar_cell_0.5_μm_thick_by_direct_absorption_percent": 23.7}, "ground_state": {"method": "r²SCAN+rVV10", "program": "dft", "energy_above_hull_meV_per_atom": 16, "magnetic_order": "none"}, "notes_on_the_results": {"notes": ["Every transition is moved up by 0.53 eV, which makes the least direct gap 1.01 eV, as in HSE06. That is also its band gap.", "The transition across r²SCAN+rVV10's least direct gap, at Γ, is forbidden or nearly so: its Kane energy 2|p|²/m is under 0.01 eV. The first transition at that point whose mean Kane energy is 1 eV or more lies 0.61 eV higher.", "Direct absorption that is under 1 per μm, but can still matter in a thick piece, begins at the least direct gap of 1.01 eV.", "Some polarisation reaches 1 per μm at 1.24 eV, and at 1.42 eV all of them do, a spread of 0.18 eV. By axis, it is first reached at 1.24 eV across c and 1.42 eV along c.", "Up to 8 eV, the mean ε₂, smoothed by 0.1 eV, has peaks of 1.6 at 2.4 eV, 4.1 at 5.3 eV and 6.5 at 7.4 eV.", "Light of 589 nm lies above the direct gap, so the index there is the real part of a complex one, which we haven't tested and which can change fast with the wavelength. The mean index doesn't rise from 656 nm to 486, where it is 2.23 and 1.98, so it has no Abbe number.", "Sunlight (AM1.5G) offers 47.9 mA/cm² above the band gap of 1.01 eV, of which a film 500 nm thick on a mirror, with no reflection at its front, absorbs 36.3. With only the radiative loss of a perfect absorber with that gap, a film's efficiency would be 23.7%. That is as uncertain as the absorption near the edge.", "The shift exceeds the gap that it corrects, so the strength of the absorption near the edge is uncertain. If p, d or f levels of I form a band edge, spin–orbit coupling mixes them, which can brighten a weak or forbidden transition, though not one that parity forbids, and can shrink the spread between polarisations.", "Spin–orbit coupling, which is left out, narrows the least direct gap by 0.15 eV, and may move the onsets by as much. The absorption at 589 nm could then be much stronger.", "The remaining notes are on the crystal's structure and ground state.", "In r²SCAN+rVV10, a gap as narrow as this crystal's is often half the real one, or less."]}, "run_times": {"this_property": ["HSE06 single point with band energies (9 atoms, 75 k-points, bands at 3 k-points): 27 s on 16 vCPUs (AMD EPYC).", "r²SCAN+rVV10 single point with independent-particle optics (9 atoms, 5×5×5 k-mesh, 125 bands, k·p interpolation between the k-points): 1.9 min on 4 vCPUs (Intel Xeon).", "r²SCAN+rVV10 single point with independent-particle optics (9 atoms, 5×5×5 k-mesh, 1 k-point for the optics, 14 empty bands): 69 s on 4 vCPUs (Intel Xeon).", "Together these used 19 vCPU-minutes."]}}